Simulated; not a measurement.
{"formula": "CaCu5In", "space_group": "R-3m", "property": "Bader charges", "method": {"name": "r²SCAN, with Bader's analysis of the density", "program": "our DFT code", "known_error": "In our tests on over 100 crystals, our DFT code's and VASP's mean charges of an element differed by 0.01 e in the median, and by about 0.3 e at most, in perchlorates, where our DFT code's match a calculation with all the electrons."}, "notes": ["Sites are numbered by element in the order of the structure's list, and are given only where an element's atoms differ by 0.05 e or more.", "A Bader charge is not an oxidation state: in a salt it's usually smaller, and in an alloy it also counts how the atoms share the space.", "Our own script averages the atoms' charges, and gives any maximum of the density on a bond between two like atoms of a non-metal or metalloid to those atoms.", "Electrons between the atoms, as in an electride, count as an atom's unless the density has a maximum there."], "values": {"mean_charges_e": {"Ca": 1.38, "Cu": -0.29, "In": 0.06}, "charges_of_unlike_sites_e": {"Cu1": -0.27, "Cu2": -0.4, "Cu3": -0.25}, "mean_basin_volumes_Å3": {"Ca": 13.0, "Cu": 14.8, "In": 21.1}}, "structure": {"cell": {"a": 4.995, "c": 30.068}, "sites": [["Ca", "3a", 0, 0, 0], ["Ca", "3b", 0, 0, 0.5], ["Cu", "6c", 0, 0, 0.1662], ["Cu", "6c", 0, 0, 0.3019], ["Cu", "18h", 0.166, 0.834, 0.901], ["In", "6c", 0, 0, 0.3893]], "relaxed_in": "r²SCAN", "starting_structure": "a calculated one, made by putting other elements into a structure from the Materials Project or the Crystallography Open Database and relaxing it with the learned potential PET-OMat"}, "ground_state": {"method": "r²SCAN", "program": "our DFT code", "energy_above_hull_meV_per_atom": 15, "magnetic_order": "none"}, "run_times": {"this_property": ["Our DFT code, r²SCAN single point with Bader charges (14 atoms, 400 k-points): 46 s on 4 vCPUs (AMD EPYC)."]}}